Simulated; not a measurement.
{"formula": "Sc6Pb5", "space_group": "Ibam", "property": "plasma frequency and Fermi velocity", "method": {"name": "r²SCAN", "program": "The DFT code and BoltzTraP2 26.3.1", "known_error": "In our tests on 28 metals, its plasma frequencies missed the measured ones by 13% in the median and were mostly too high, most of all in the magnets Fe and FeSn, at 1.7 and 2.6 times the measured."}, "notes": ["BoltzTraP2 interpolated the bands from 1178 irreducible k-points. The sums over the Fermi surface are at 300 K, without spin–orbit coupling. The plasma frequency is Drude's, unscreened. All electrons are taken to have one mean free path λ, which isn't calculated. Correlations that make electrons heavier are left out."], "structure": {"cell": {"a": 8.955, "b": 19.373, "c": 6.228}, "sites": [["Sc", "8g", 0, 0.3045, 0.25], ["Sc", "8j", 0.1113, 0.1429, 0], ["Sc", "8j", 0.2324, 0.4404, 0], ["Pb", "4a", 0, 0, 0.25], ["Pb", "8j", 0.102, 0.5761, 0], ["Pb", "8j", 0.1964, 0.7939, 0]], "relaxed_in": "r²SCAN", "starting_structure": "a measured one from the Crystallography Open Database"}, "values": {"plasma_frequency_eV": 1.6, "rms_fermi_velocity_1e5_m_per_s": 1.9, "resistivity_times_mean_free_path_1e-16_ohm_m2": 42.4, "lowest_plasma_frequency_eV": 1.44, "highest_plasma_frequency_eV": 1.74, "resistivity_times_mean_free_path_along_best_axis_1e-16_ohm_m2": 41.8, "resistivity_times_mean_free_path_along_worst_axis_1e-16_ohm_m2": 42.9}, "ground_state": {"method": "r²SCAN", "program": "dft", "energy_above_hull_meV_per_atom": 0, "magnetic_order": "none"}, "notes_on_the_results": {"notes": ["The plasma frequency is 1.74 eV along c, 1.61 along a and 1.44 along b, with a root mean square of 1.60. On their own k-mesh, these sums have 0.67 states per eV and atom at the Fermi level.", "The resistivity times λ is 41.8 × 10⁻¹⁶ Ω m² along a, 42.6 along c and 42.9 along b, with a harmonic mean of 42.4."]}, "run_times": {"this_property": ["r²SCAN single point with band energies, 9 runs (22 atoms, 96 k-points): from 16 s (bands at 31 k-points) to 3.2 min (bands at 1,178 k-points) on 16 vCPUs (AMD EPYC), summing to 14 min.", "BoltzTraP2, band interpolation and Boltzmann transport, 5 runs (22 atoms, 9 bands): from 4 s (31 irreducible k-points) to 14 s (1,178 irreducible k-points) on 4 vCPUs (AMD EPYC), summing to 30 s.", "Together these used 3.8 vCPU-hours."]}}